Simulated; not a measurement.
{"formula": "Ir2S2BrCl", "space_group": "Pmm2", "property": "one free layer's structure and bands, and the energy to peel it off the crystal", "method": {"name": "r²SCAN+rVV10, with HSE06 for the gap that is marked so", "program": "dft", "known_error": "In our tests its exfoliation energies lay within the wide scatter of measurements for three crystals and 35% under the one measurement for a fourth, the gaps of 11 monolayers were on average a fifth narrower than tunnelling spectra give on a substrate (which itself narrows them), and the ionisation energies of three dichalcogenides were within 0.15 eV of the usual values on a substrate, so that with the narrow gaps their affinities came out 0.4 to 0.6 eV too large, while wide-gap BN's ionisation energy was 1.5 eV too small. Those tests were all without HSE06."}, "notes": ["A layer's two faces differ, and the crystal's layers all point one way, so the free layer's energy includes that of the field across it, which the crystal lacks.", "X lies along the layer's a, and Y along its b.", "The layer is polar, so its ionisation energies and affinities are for its lower face and then its upper one, by the heights in its structure.", "The layer's other figures leave out spin–orbit coupling.", "The shortest contact between the crystal's layers is Br–Cl.", "The layer was relaxed with about 14 Å of vacuum between its images, keeping its symmetry, and wasn't tested for distortions or unstable vibrations. Its cell is converged to about 0.3% by its stress, with any steps made between relaxations in fixed cells.", "The space group and the ground state are the bulk crystal's, as are the sizes of the errors in the later notes, though their warnings about the method hold for the layer too.", "The remaining notes are on the crystal's structure and ground state.", "The ground state's two gaps alone don't show whether spin–orbit coupling has inverted the bands."], "caution": "Some of these results are doubtful; see the notes after them.", "structure": {"free_layer": {"layer_group_in_its_standard_setting": "pmm2", "cell": {"a": 3.537, "b": 4.603, "gamma": 90.0}, "columns": ["element", "x", "y", "height_Å"], "atoms": [["Ir", 0.0, 0.0, -1.103], ["Ir", 0.5, 0.5, 0.935], ["S", 0.0, 0.5, -0.571], ["S", 0.5, 0.0, 0.397], ["Br", 0.0, 0.5, 2.772], ["Cl", 0.5, 0.0, -2.772]], "relaxed_in": "r²SCAN+rVV10"}, "bulk_crystal": {"cell": {"a": 3.558, "b": 4.608, "c": 7.635}, "sites": [["Ir", "1a", 0, 0, 0], ["Ir", "1d", 0.5, 0.5, 0.266], ["S", "1b", 0, 0.5, 0.0692], ["S", "1c", 0.5, 0, 0.1961], ["Br", "1b", 0, 0.5, 0.5032], ["Cl", "1c", 0.5, 0, 0.7837]], "relaxed_in": "r²SCAN+rVV10", "starting_structure": "a calculated one, made by putting other elements into a structure from the Materials Project or the Crystallography Open Database and relaxing it with the learned potential PET-OMat"}}, "values": {"exfoliation_energy_meV_per_Å2": 17.8, "exfoliation_energy_meV_per_atom": 49, "layer_band_gap_eV": 0.51, "layer_gap_is_direct": null, "layer_least_direct_gap_eV": 0.55, "layer_least_direct_gap_at": "Γ", "layer_band_gap_hse06_eV": 1.35, "layer_band_gap_with_spin_orbit_eV": 0.61, "layer_ionisation_energy_eV": [5.95, 5.58], "layer_electron_affinity_eV": [5.44, 5.07], "layer_step_in_vacuum_level_eV": 0.37, "layer_magnetic_order": "none", "layer_thickness_between_outermost_nuclei_Å": 5.54, "layer_strain_when_freed_percent": {"least": -0.6, "greatest": -0.1}, "layer_spacing_in_the_crystal_Å": 7.63, "shortest_contact_between_layers_Å": 3.61}, "ground_state": {"method": "r²SCAN+rVV10", "program": "dft", "energy_above_hull_meV_per_atom": 22, "magnetic_order": "none"}, "notes_on_the_results": {"notes": ["The layer's gap comes out indirect, with its valence top at Γ and its conduction bottom at a point 0.7 of the way from Γ to X, but by under 0.1 eV, too little for the method to settle.", "In HSE06, by the DFT code, at the same positions and without spin–orbit coupling or a dipole correction, the layer's gap is 1.35 eV, direct or nearly so. The crystal's gap in HSE06 is 1.15 eV.", "In the DFT code's r²SCAN+rVV10, with no dipole correction, the layer's gap is 0.61 eV with spin–orbit coupling and 0.51 eV without.", "The remaining notes are on the crystal's structure and ground state.", "The crystal's relaxation moved far from the starting structure.", "In r²SCAN+rVV10, a gap as narrow as this crystal's is often half the real one, or less."]}, "run_times": {"this_property": ["r²SCAN+rVV10 single point, 6 runs (6 atoms): from 9 s (315 k-points) to 22 s (63 k-points, cell with vacuum) on 4 vCPUs (Intel Xeon), summing to 1.7 min.", "r²SCAN+rVV10 relaxation in a fixed cell, 4 runs (6 atoms, 63 k-points, cell with vacuum): from 15 s (4 steps) to 19 s (6 steps) on 4 vCPUs (Intel Xeon), summing to 67 s.", "r²SCAN+rVV10 single point with band energies, 2 runs (6 atoms, 63 k-points, bands at 99 k-points, cell with vacuum): 6 to 7 s each on 16 vCPUs (AMD EPYC).", "r²SCAN+rVV10 single point with band energies, 2 runs (6 atoms, 63 k-points, bands at 11 k-points, cell with vacuum): 20 to 22 s each on 4 vCPUs (Intel Xeon).", "HSE06 single point with band energies, 2 runs (6 atoms): 13 s (50 k-points, bands at 2 k-points) and 13 s (120 k-points, bands at 1 k-point) on 16 vCPUs (AMD EPYC).", "r²SCAN+rVV10+SOC single point with band energies, 2 runs (6 atoms, 40 k-points, cell with vacuum): 8 s (bands at 13 k-points) and 18 s (with a search for the band edges over many further k-points) on 16 vCPUs.", "Together these used 31 vCPU-minutes."]}}